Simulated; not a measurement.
{"defect": "interstitial Zn", "place": "2.8 Å into the amorphous Al₂O₃ from interface 1, amorphous In₃GaZn₂O₈ under amorphous Al₂O₃", "stack": "amorphous Al₂O₃ on amorphous In₃GaZn₂O₈", "series": ["interstitial Zn in a stack of amorphous Al₂O₃ on amorphous In₃GaZn₂O₈, by its depth at interface 1, amorphous In₃GaZn₂O₈ under amorphous Al₂O₃"], "model": "The clean cell has 270 atoms and is 11.0 × 11.0 Å in the plane. It repeats 15 Å of amorphous In₃GaZn₂O₈ and 12 Å of amorphous Al₂O₃, with no vacuum. The periodic stack has 15 Å of amorphous In₃GaZn₂O₈ and 12 Å of amorphous Al₂O₃, with two abrupt interfaces and no hydrogen. Both glasses were melted and quenched together, with walls to keep their cations from mixing, on the learned potential NEP89, and then annealed on the learned potential PET-MAD, while a restraint kept the layers from polarising along the normal. This one was chosen from 8 that r²SCAN relaxed, by their energies, gaps, built-in fields and odd coordinations. It was quenched as InGaZnO₄, and In then replaced half of the Ga, evenly in depth and on the sites with more neighbours. r²SCAN aged it by keeping whichever of 882 local disturbances lowered it, and relaxed its atoms and its period at a fixed area. The glass rearranged on that replacement, with atoms moving by up to 2.1 Å, so a site may have other neighbours than in the InGaZnO₄ stack. It is one model of many possible local structures.", "method": "Plane-wave PAW DFT in our DFT code, with waves that fade out about a cutoff of 510 eV and end at 561, the one k-point (¼, ¼, ¼) and 0.01 eV of Gaussian smearing. The meta-GGA r²SCAN and the screened hybrid HSE06 each relaxed all the atoms, at a fixed lattice. The learned potential PET-MAD, which knows no charge, relaxed 132 starts near this site and proposed 32 forms. Rough neutral single points, and then the relaxed states' orbitals, suggested which charges could be stable with the Fermi level between about -0.2 and 3.9 eV on HSE06's scale below. No charge past ±4 was tried, nor past ±2 in a cell that differs from the clean one only by an O atom or an added H. r²SCAN relaxed the likeliest forms, and some that were built by rule, with the charge +2, +1 or 0. In each charge that it held, it also relaxed any new form among the lowest two that another learned potential found from those forms and 32 or more distortions. That search had two rounds, whose starts and forms are counted together, repeats included. The second had more and other distortions, and handed up to twice as many forms to r²SCAN. HSE06 relaxed the lowest of them and further starts, with the charge +2 or +1. Each charge's lowest state was then solved again, in every functional, with a free spin and a search for lower electronic states. A charge counts only if it stays at the defect. Its periodic images are removed by this study's own solution of Komsa and Pasquarello's model, with a Gaussian charge and a fitted dipole between layers of calculated permittivity, lined up at the far atoms. As a check, HSE06 relaxed each state again in a cell of twice the area, without that search. A layer's band edges are calculated apart, in the same functional on a k-mesh, and lined up by the potential at its inner atoms. They are the bulk material's, and lack a thin layer's confinement, though a monolayer's are those of the lone sheet. A crystal's have r²SCAN's shift from spin–orbit coupling, which nothing else has, and a glass's lie in the tails of its bands. No energy has vibrations or temperature.", "known_errors": "Against 10 measured levels of dangling bonds at Si and SiC under SiO₂, HSE06 was 0.58 eV off on average (28% of the gap). That failed our check, as it did no better between like cases than predicting no change. On Si its +1/0 levels were on average 0.31 eV too low (28%), and its 0/−1 levels 0.13 eV too high (12%). On SiC those of a C adatom over a second-layer C, which may not be the measured centre, were 2.01 eV too high (62%). Against 46 measured levels of main-group defects in bulk crystals, placed in the middle of such stacks' channels, HSE06 gave a value for 43, and was 0.13 eV off on average (7% of the gap). That missed our marks, but beat predicting no change between like cases. Against 24 measured levels of transition metals placed likewise, HSE06 was 0.18 eV off on average (13% of the gap). That passed our check. Against 9 measured levels in insulators, which are less surely assigned, HSE06 gave a value for 7, and was 0.54 eV off on average (8% of the insulator's calculated gap), mostly too low. That missed our marks, but beat predicting no change between like cases. Against 36 measured valence offsets at insulators, HSE06 was 0.73 eV off on average (36% of their size), mostly too low. That missed our marks, but beat predicting no change between like cases. HSE06's isotropic hyperfine couplings were a median of 22% from 9 measured ones. That missed our marks, but beat predicting no change between like cases. A 4×4 k-mesh moved r²SCAN's formation energies of seven defects by up to 0.03 eV (about 1%) in a stack on Si that is 12 Å wide, and a Si vacancy's by 0.18 eV (about 5%) in one of 11 Å. The search for forms had one round unless the method says two, and it can miss a lower one, above all in a glass. After one round, a harder search put some charge over 0.1 eV lower in r²SCAN in 18 of 70 random defects, by 0.55 eV on average (19% of those formation energies) and up to 1.3. After two, a third round did so in 8 of 50 others, by 0.47 eV on average (23% of those formation energies) and up to 1.0. A state with fewer than two unpaired electrons had our DFT code's light search for lower electronic states, and its standard one lowered none of 180 such states. In 139 defects, VASP's r²SCAN levels on the same structures differed by 0.02 eV on average (0.8% of the first layer's HSE06 gap).", "notes": ["A cell of twice the area moves HSE06's energy of charge +2 by +0.22 eV, so the values aren't converged to better than that.", "None of the other charges that were tried gave HSE06 a deep level in that range. This cell can't show a shallow level.", "The defect may have further levels in its own layer's wider gap, since a charge whose orbital lies in the bands of amorphous In₃GaZn₂O₈ can't be kept on it here."], "conventions": "Edges, levels and orbitals count from each functional's own valence edge of amorphous In₃GaZn₂O₈, where that layer comes nearest to the defect. A formation energy has the Fermi level there, and exchanges atoms with hcp Zn. A solid element has its r²SCAN structure, a dense k-mesh, and no spin unless it's Cr, Mn, Fe, Co or Ni. A hybrid's energy for a metal is a doubtful zero, as the program often warned there of an unstable state, and its search lowered Co and Ni by 0.1 to 0.3 eV an atom. Atoms keep their numbers in the clean stack. The near atoms' places count from the defect's centre, with z across the layers. Each is at its periodic image nearest that, so a bond may cross the cell's edge. An IAO charge is an atom's charge in our DFT code's intrinsic atomic orbitals.", "band_edges_eV": {"HSE06": {"amorphous In₃GaZn₂O₈": {"valence": 0.0, "conduction": 2.26}, "amorphous Al₂O₃": {"valence": 0.03, "conduction": 5.47}}, "HISS": {"amorphous In₃GaZn₂O₈": {"valence": 0.0, "conduction": 3.19}, "amorphous Al₂O₃": {"valence": -0.06, "conduction": 6.45}}, "TASK": {"amorphous In₃GaZn₂O₈": {"valence": 0.0, "conduction": 2.07}, "amorphous Al₂O₃": {"valence": -0.09, "conduction": 6.03}}, "r²SCAN": {"amorphous In₃GaZn₂O₈": {"valence": 0.0, "conduction": 1.18}, "amorphous Al₂O₃": {"valence": 0.01, "conduction": 4.39}}}, "lowest held charges as the Fermi level rises through the gap of amorphous In₃GaZn₂O₈": {"HSE06": ["+2"], "HISS": ["+2"], "TASK": ["+2"], "r²SCAN": ["+2"]}, "charge_states": [{"charge": "+2", "formation_energy_eV": {"HSE06": -5.35, "HISS": -6.48, "r²SCAN": -3.65}, "in_HSE06": {"net_spin_moment_mu_B": 0, "atoms": [{"atom": "Zn271", "bonds_angstrom": {"O113": 1.927, "O254": 1.991, "O239": 2.001, "O66": 2.247, "O82": 2.288}, "iao_charge": 1.57}, {"atom": "Zn44", "bonds_angstrom": {"O193": 1.891, "O138": 1.903, "O104": 2.124, "O74": 2.131}, "bond_angles_degrees": [86.4, 87.3, 97.5, 104.5, 104.9, 155.4], "iao_charge": 1.51, "iao_charge_in_the_clean_stack": 1.52}, {"atom": "O264", "bonds_angstrom": {"Al178": 1.764, "In14": 2.11, "Ga11": 2.126}, "bond_angles_degrees": [87.8, 107.3, 164.7], "iao_charge": -0.92, "iao_charge_in_the_clean_stack": -1.0}, {"atom": "Zn47", "bonds_angstrom": {"O246": 1.838, "O216": 1.89, "O240": 2.094}, "bond_angles_degrees": [106.8, 112.2, 129.7], "iao_charge": 1.53, "iao_charge_in_the_clean_stack": 1.53}, {"atom": "O226", "bonds_angstrom": {"Al192": 1.771, "Al153": 1.822, "Al180": 1.921}, "bond_angles_degrees": [98.1, 101.1, 132.3], "iao_charge": -0.93, "iao_charge_in_the_clean_stack": -0.95}, {"atom": "O113", "bonds_angstrom": {"Al182": 1.787, "Al146": 1.798, "Zn271": 1.927}, "bond_angles_degrees": [106.5, 110.8, 125.1], "iao_charge": -0.97, "iao_charge_in_the_clean_stack": -0.89}, {"atom": "Al169", "bonds_angstrom": {"O105": 1.68, "O119": 1.753, "O254": 1.792, "O268": 1.804}, "bond_angles_degrees": [92.3, 99.0, 105.9, 109.9, 112.8, 134.2], "iao_charge": 1.3, "iao_charge_in_the_clean_stack": 1.34}, {"atom": "O134", "bonds_angstrom": {"Al149": 1.76, "Al182": 1.776, "Al171": 2.082}, "bond_angles_degrees": [91.7, 121.3, 128.6], "iao_charge": -0.89, "iao_charge_in_the_clean_stack": -0.89}], "new_bonds_angstrom": {"Ga11–O264": 2.13, "Zn44–O104": 2.12, "O66–Zn271": 2.25, "O73–Al151": 1.93, "O82–Zn271": 2.29, "O113–Zn271": 1.93, "O134–Al171": 2.08, "Al169–O268": 1.8, "O239–Zn271": 2.0, "O254–Zn271": 1.99}, "broken_bonds_angstrom": {"Zn44–O264": 2.53, "Zn47–O226": 2.33, "O113–Al169": 2.87, "O134–Al179": 2.71, "Al151–O233": 2.7}, "largest_move_of_a_host_atom_angstrom": {"within 5 Å": 0.92, "beyond": 0.63}, "included_correction_for_periodic_images_eV": 0.18, "near_atoms_angstrom": {"Zn271": [0.0, 0.0, 0.0], "O113": [-1.24, 0.59, -1.35], "O254": [1.53, 0.19, -1.26], "O239": [-0.38, -0.78, 1.8], "O66": [0.95, 1.29, 1.57], "O82": [0.43, -2.22, -0.38], "Al153": [2.2, -1.47, -0.71], "O202": [2.22, -1.25, 1.06], "Al189": [-0.8, 0.85, 2.54], "Al176": [0.75, -2.25, 1.63], "O210": [-2.51, -1.43, 0.12], "Al182": [-2.45, -0.71, -1.54], "Al163": [2.49, 0.38, 1.64], "Al146": [-1.62, 2.34, -1.15], "O133": [-0.1, 3.06, -0.48], "Al169": [1.12, 0.5, -2.98], "Al186": [0.48, 3.0, 1.25], "Al171": [-1.64, -3.01, -0.22], "O134": [-1.7, -2.21, -2.13], "O105": [0.57, -0.96, -3.6], "Al180": [3.36, 1.04, -1.54], "Al149": [-0.35, -2.39, -3.25], "O226": [3.69, -0.86, -1.54], "O119": [0.37, 1.83, -3.84], "O240": [2.73, -3.15, -1.14], "O268": [2.85, 0.83, -3.4], "Zn47": [3.33, -2.59, -3.07], "In14": [-4.21, 2.03, -2.85], "Al192": [5.4, -0.81, -1.06], "O246": [2.44, -2.73, -4.67], "O216": [5.16, -3.06, -3.22], "Al178": [-5.1, 4.43, -1.05], "O264": [-4.87, 4.03, -2.75], "O74": [3.3, 2.8, -5.48], "O138": [-5.28, 1.83, -4.57], "Ga11": [-5.41, -4.96, -3.21], "Zn44": [5.23, 3.59, -5.08], "O193": [4.94, 5.44, -4.81], "O104": [-5.36, 3.4, -7.15]}}, "change of HSE06's formation energy in a cell of twice the area, eV": 0.22, "higher_forms_without_the_electronic_search": {"r²SCAN": [{"eV_higher": 0.33, "net_spin_moment_mu_B": 0, "new_bonds_angstrom": {"In12–O253": 2.47, "Zn44–O104": 2.28, "O82–Zn271": 2.2, "O113–Zn271": 1.91, "Al169–O268": 1.8, "O239–Zn271": 2.0, "O254–Zn271": 2.03}, "broken_bonds_angstrom": {"In12–O268": 2.6, "O113–Al169": 2.9}}, {"eV_higher": 0.39, "net_spin_moment_mu_B": 0, "new_bonds_angstrom": {"Ga11–O264": 2.18, "Zn44–O104": 2.13, "O82–Zn271": 2.0, "O84–Al182": 1.86, "O113–Zn271": 1.9, "Al169–O268": 1.82, "O210–Zn271": 2.1, "O239–Zn271": 1.99}, "broken_bonds_angstrom": {"Zn44–O264": 2.5, "O82–Al171": 2.47, "O113–Al169": 2.78, "Al182–O210": 2.62}}, {"eV_higher": 1.36, "net_spin_moment_mu_B": 0, "new_bonds_angstrom": {"Ga11–O264": 2.2, "Zn44–O104": 2.14, "O84–Al182": 2.0, "O105–Al153": 2.03, "O113–Zn271": 2.16, "O115–Zn271": 2.09, "O134–Al171": 2.14, "O196–Zn271": 1.98, "O210–Zn271": 1.93}, "broken_bonds_angstrom": {"In40–O105": 3.18, "Zn44–O264": 2.5, "O134–Al179": 2.81}}, {"eV_higher": 1.61, "net_spin_moment_mu_B": 0, "new_bonds_angstrom": {"O115–Zn271": 1.91, "Al167–O200": 2.16, "O196–Zn271": 1.99, "O213–Zn271": 1.85, "O270–Zn271": 1.95}, "broken_bonds_angstrom": {"In14–O115": 2.65, "Al184–O200": 2.57}}]}}], "charges_tried_and_not_held": {"HSE06": {"+1": "an electron lay in the stack's own empty states, wholly or in part"}, "r²SCAN": {"+1": "an electron lay in the stack's own empty states, wholly or in part", "0": "an electron lay in the stack's own empty states, wholly or in part"}}, "agreement_of_the_functionals": {"formation_energies_of_one_sign": "1 of 1"}, "run_times": ["r²SCAN relaxation in our DFT code (270 atoms): 64 s on 16 vCPUs (AMD EPYC).", "search of the defect's forms with the learned potential PET-MAD, 2 runs (271 atoms): 688 to 806 s each on 16 vCPUs (AMD EPYC).", "r²SCAN single point with a search for lower states in our DFT code (270 atoms): 129 s on 16 vCPUs (AMD EPYC).", "r²SCAN rough single points on the proposed forms in our DFT code, 7 runs (271 atoms): 136 to 201 s each on 16 vCPUs (AMD EPYC 9755, Intel Xeon 6975P-C, Intel Xeon Platinum 8488C).", "r²SCAN relaxation in our DFT code, 10 runs (270 to 271 atoms): 12 to 21 s each on one H100.", "relaxations with a learned potential, and not DFT, 2 runs (271 atoms): 8 to 19 s each on one shared H100.", "r²SCAN single point with a search for lower states in our DFT code (271 atoms): 14 s on one H100.", "HSE06 relaxation in our DFT code, 2 runs (270 to 540 atoms): 25 to 32 s each on one H200.", "HSE06 single point with a search for lower states in our DFT code (270 atoms): 598 s on 32 vCPUs (AMD EPYC).", "HSE06 relaxation in our DFT code, 3 runs (271 to 541 atoms): 17 to 52 s each on one H100.", "HSE06 single point with a search for lower states in our DFT code (271 atoms): 38 s on one H100.", "HISS single point with a search for lower states in our DFT code (271 atoms): 52 s on one H100.", "HISS single point with a search for lower states in our DFT code (270 atoms): 909 s on 32 vCPUs (Intel Xeon).", "TASK single point with a search for lower states in our DFT code (271 atoms): 13 s on one H100.", "TASK single point with a search for lower states in our DFT code (270 atoms): 136 s on 16 vCPUs (AMD EPYC)."]}